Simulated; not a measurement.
{"formula": "KLiAl2I8", "space_group": "P-3", "property": "orbital make-up of the electronic states", "method": {"name": "r²SCAN+rVV10, with Löwdin's projections of the states", "program": "our DFT code", "known_error": "In our tests on 61 crystals, our DFT code and VASP agreed within 0.05 eV on a centre and 1 point on a share nine times in ten, but another choice of orbitals often changes a share by 10 to 60% of itself, and typically moves a centre by 0.1 eV, or by 0.3 for an early metal's d and 0.7 for a metal's p."}, "notes": ["Our DFT code projects the states on free atoms' orbitals, made orthogonal by Löwdin's method, and our own script averages over energy, so counts and shares are approximate.", "A shell's centre is the mean energy of the middle 80% of its filled states, over all its element's atoms, and its marks are the means around their 10% and 90% points. Its count includes its share of the bonds, so a formally empty shell has one too.", "Energies are from the valence-band top, and states are counted down to −17 eV. A shell may have gaps between its marks, so its centre is a mean and needn't be a level. Weight in a distant band can pull a mark far out, and the centre too.", "The shares of the highest filled and the lowest empty state are means over any states that are degenerate with them. Those within 0.3 eV can differ, since a flatter band nearby can outweigh that state.", "These states are calculated without spin–orbit coupling, which would split I 5p.", "The remaining notes are on the crystal's structure and ground state.", "The gap of a halide in r²SCAN+rVV10 is typically 25 to 35% too narrow, by our tests.", "With spin–orbit coupling a gap in r²SCAN+rVV10 is usually too narrow, so it needn't be nearer the real one than the gap without."], "caution": "Some of these results are doubtful; see the notes after them.", "values": {"filled_shells": {"K 3p": {"electrons_per_atom": 6.0, "centre_eV": -13.28, "lower_mark_eV": -13.3, "upper_mark_eV": -13.3}, "Al 3p": {"electrons_per_atom": 1.8, "centre_eV": null, "lower_mark_eV": null, "upper_mark_eV": -1.6}, "I 5p": {"electrons_per_atom": 5.3, "centre_eV": -1.33, "lower_mark_eV": -3.2, "upper_mark_eV": -0.2}}, "shares_within_0.3_eV_of_the_valence_band_top_percent": {"I 5p": 99, "the rest": 1}, "shares_within_0.3_eV_of_the_conduction_band_bottom_percent": {"I 5p": 35, "Al 3p": 3, "the rest": 61}, "shares_of_the_highest_filled_state_percent": {"I 5p": 99, "the rest": 1}, "shares_of_the_lowest_empty_state_percent": {"I 5p": 35, "Al 3p": 3, "the rest": 63}}, "structure": {"cell": {"a": 7.213, "c": 10.26}, "sites": [["K", "1a", 0, 0, 0], ["Li", "1b", 0, 0, 0.5], ["Al", "2d", "1/3", "2/3", 0.251], ["I", "2d", "1/3", "2/3", 0.0038], ["I", "6g", -0.003, 0.3281, 0.3261]], "relaxed_in": "r²SCAN+rVV10", "starting_structure": "a calculated one from the Alexandria database"}, "ground_state": {"method": "r²SCAN+rVV10", "program": "our DFT code", "energy_above_hull_meV_per_atom": 20, "magnetic_order": "none"}, "notes_on_the_results": {"notes": ["Part of Al 3p lies far down, among the s bands, which pull its lower mark down to −11.7 eV, and can pull its centre too, which comes out at −5.17 eV, so neither is given as a value.", "The highest energy at which K 3p holds most of the states is −13.26 eV, and the next band begins 0.85 eV above that.", "The rest of the states lies in shells that aren't named, such as most elements' outer s, or in no orbital, as between the atoms. At the conduction-band bottom it is so large that the named shells are a poor description. Most metals' empty p shells aren't projected on, so their neighbours' counts and shares take in part of that weight."]}, "run_times": {"this_property": ["Our DFT code, r²SCAN+rVV10 single point with density of states (12 atoms, 48 k-points, 486-point k-mesh for the density of states): 47 s on 16 vCPUs (Intel Xeon)."]}}